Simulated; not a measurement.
{"formula": "ScTaO4", "space_group": "P2_1/c", "property": "dielectric response", "method": {"name": "r²SCAN perturbation theory, at 0 K", "program": "dft", "known_error": "In our tests against measurements, in r²SCAN, electronic permittivities under 5, in transition metals' compounds, were typically 10% off (4 crystals), and static ones over 40 were from 6 to 130% too high, the largest worst (8, mostly measured at room temperature)."}, "notes": ["The indices and the reflectance, at normal incidence, hold well below the gap and above the vibrations, and the polarisability is by Clausius and Mossotti's relation. A single permittivity is a mean over directions, and the single index and the reflectance follow from the mean electronic permittivity. The principal indices are listed lowest first, and the birefringence is their spread.", "Tensors have x along a and y in the plane of a and b, and a Born tensor is that of the atom at its site's listed position, with a row for each direction of the field. An element's sites are numbered in the structure's order.", "The listed frequencies are harmonic, at Γ and transverse, with each degenerate set given once. Stability away from Γ wasn't calculated.", "The values leave out spin–orbit coupling.", "The remaining notes are on the crystal's structure and ground state.", "In a wide-gap oxide of Ti, V, Nb, Ta, Mo or W, the gap in r²SCAN is typically 0 to 15% below the measured edge of absorption, by our tests."], "values": {"static_permittivity": 64.4, "electronic_permittivity": 4.85, "ionic_permittivity": 59.5, "refractive_index": 2.2, "principal_refractive_indices": [2.161, 2.161, 2.283], "birefringence": 0.123, "reflectance_below_the_gap": 0.141, "electronic_polarisability_Å3_per_formula_unit": 9.56, "static_permittivity_tensor": [[36.4, 0, -15.9], [0, 63.0, 0], [-15.9, 0, 93.7]], "electronic_permittivity_tensor": [[4.79, 0, 0.23], [0, 4.67, 0], [0.23, 0, 5.09]], "born_charges_e": [{"site": "Sc", "mean": 4.3, "tensor": [[4.51, 1.06, 0.69], [0.65, 3.98, -0.59], [0.59, 0.03, 4.4]]}, {"site": "Ta", "mean": 7.19, "tensor": [[6.74, -0.11, -0.08], [0.55, 7.02, 0.02], [0.03, -0.83, 7.8]]}, {"site": "O1", "mean": -2.8, "tensor": [[-3.28, 1.23, -0.68], [1.25, -2.49, -0.22], [-0.59, -0.24, -2.63]]}, {"site": "O2", "mean": -2.94, "tensor": [[-2.35, -1.08, 0.38], [-1.05, -3.01, 1.43], [0.28, 1.37, -3.47]]}], "infrared_active_frequencies_cm-1": [74, 78, 112, 126, 160, 214, 227, 236, 239, 286, 296, 303, 362, 365, 405, 425, 437, 498, 515, 577, 577], "permittivity_that_each_adds": [9.65, 22.6, 1.3, 1.57, 1.58, 5.59, 2.83, 2.49, 0.76, 4.84, 0.26, 2.94, 0.02, 0.38, 0.04, 0.55, 0.05, 1.1, 0.71, 0.19, 0.04], "other_optical_frequencies_cm-1": [131, 300, 304, 415, 424, 435, 511, 560, 631, 643, 739, 865], "highest_polar_longitudinal_frequency_cm-1": 785}, "structure": {"cell": {"a": 5.706, "b": 4.775, "c": 5.677, "beta": 112.93}, "sites": [["Sc", "2a", 0, 0, 0], ["Ta", "2d", 0.5, 0, 0.5], ["O", "4e", 0.1681, 0.1828, 0.3642], ["O", "4e", 0.3626, 0.707, 0.6682]], "relaxed_in": "r²SCAN", "starting_structure": "a calculated one from the Alexandria database"}, "ground_state": {"method": "r²SCAN", "program": "dft", "energy_above_hull_meV_per_atom": 27, "magnetic_order": "none"}, "notes_on_the_results": {"notes": ["Of the 59.5 that the ions add to the mean permittivity, 22.6 comes from the vibration at 78 cm⁻¹ (kinetic energy 37% Ta, 32% O and 31% Sc), 9.65 from that at 74 cm⁻¹ (72% Ta, 14% Sc and 14% O) and 5.59 from that at 214 cm⁻¹ (70% O and 25% Sc). The polar vibrations' mean frequency, weighted by what each adds and taken over inverse squares, is 99 cm⁻¹.", "The lowest optical vibration's kinetic energy is 72% Ta, 14% Sc and 14% O, and the highest one's 100% O.", "The structure's symmetry forbids piezoelectricity.", "The remaining notes are on the crystal's structure and ground state.", "The crystal lies 27 meV per atom above another structure of this formula, one from the Materials Project in space group P2/c."]}, "run_times": {"this_property": ["r²SCAN DFPT Γ-point phonons, permittivity and Born charges with their ground state (12 atoms, 64 k-points, further k-points of its own for the field's response): 24 s on 16 vCPUs (AMD EPYC).", "r²SCAN DFPT Γ-point phonons with their ground state (12 atoms, 240 k-points): 42 s on 16 vCPUs (AMD EPYC).", "Together these used 18 vCPU-minutes."]}}